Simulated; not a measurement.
{"formula": "TaNb2Mn8Al", "space_group": "P3m1", "property": "relaxed structure and formation energy", "method": {"name": "r²SCAN", "program": "dft", "known_error": "On magnetic metals in our tests, it missed measured formation enthalpies by 0.08 eV per atom and volumes by 2% on average. Its competing phases and elements may have used any of our builds. Put on one zero, their energies agreed within 0.13 meV per atom in nine of ten, but about one magnetic run in fifty ended in another state."}, "notes": ["A learned potential took the relaxation's first steps, and DFT finished it. No distortion of lower symmetry was looked for, except any that an order of spins or orbitals brings, so the crystal may be unstable against one.", "The values with spin–orbit coupling rest on a further run, with no atom moved and the spins started along c. All the others leave it out.", "The hull is built from a list of measured and predicted phases of these elements, in the same method. Most of those were relaxed by a learned potential and then loosely by DFT, which in a few left the potential's cell as it was.", "In our tests the cohesive energies of 22 transition metals missed by 0.4 eV per atom on average, and a compound carries its elements' errors in proportion.", "The states at the Fermi level are averaged over about 0.1 eV.", "A label such as Nb1 counts that element's sites, in the structure's order.", "Our list of phases has no other structure of this formula, so none was compared.", "A non-collinear magnetic order, of which none was calculated, may be lower.", "r²SCAN can give a metal moments that are too large, or that the real one lacks, and can choose the wrong order."], "caution": "Some of these results are doubtful; see the notes after them.", "structure": {"cell": {"a": 4.971, "c": 7.929}, "sites": [["Ta", "1a", 0, 0, 0], ["Nb", "1a", 0, 0, 0.3578], ["Nb", "1b", "1/3", "2/3", 0.8548], ["Mn", "1c", "2/3", "1/3", 0.4292], ["Mn", "1c", "2/3", "1/3", 0.9298], ["Mn", "3d", 0.4952, 0.5048, 0.1786], ["Mn", "3d", 0.8387, 0.1613, 0.6763], ["Al", "1b", "1/3", "2/3", 0.4904]], "relaxed_in": "r²SCAN", "before_relaxation": {"source": "a calculated one, made by putting other elements into a structure from the Materials Project or the Crystallography Open Database and relaxing it with the learned potential PET-OMat", "space_group": "P3m1", "cell": {"a": 4.754, "c": 7.905}, "sites": [["Ta", "1a", 0, 0, 0], ["Nb", "1a", 0, 0, 0.3771], ["Nb", "1b", "1/3", "2/3", 0.8613], ["Mn", "1c", "2/3", "1/3", 0.4357], ["Mn", "1c", "2/3", "1/3", 0.9429], ["Mn", "3d", 0.4931, 0.5069, 0.1871], ["Mn", "3d", 0.8375, 0.1625, 0.6839], ["Al", "1b", "1/3", "2/3", 0.4975]]}}, "values": {"formation_energy_eV_per_atom": -0.085, "energy_above_hull_meV_per_atom": 31, "cohesive_energy_eV_per_atom": 4.27, "band_gap_eV": 0.0, "states_at_fermi_level_per_eV_per_atom": 0.67, "unenhanced_sommerfeld_coefficient_mJ_per_K2_per_mol_of_atoms": 1.58, "density_g_per_cm3": 8.16, "volume_Å3_per_atom": 14.14, "magnetic_order": "antiferromagnetic", "kind_of_order_is_decided_in_this_method": true, "net_moment_μB_per_formula_unit": 0.0, "formation_energy_with_spin_orbit_eV_per_atom": -0.087, "band_gap_with_spin_orbit_eV": 0.0, "states_at_fermi_level_with_spin_orbit_per_eV_per_atom": 0.67, "dimensions_of_bonding": 3, "is_polar": true, "nearest_neighbours_Å": {"Mn–Mn": 2.4, "Mn–Al": 2.84, "Ta–Nb": 2.84, "Nb–Mn": 2.86}, "neighbours": {"Ta": "4 Nb (1 at 2.84 and 3 at 3.09 Å) and 12 Mn (6 at 2.86 and 6 at 2.92 Å)", "Nb1": "1 Ta at 2.84 Å, 12 Mn (6 at 2.86, 3 at 2.88 and 3 at 2.93 Å) and 3 Al at 3.06 Å", "Nb2": "12 Mn (6 at 2.86, 3 at 2.92 and 3 at 2.93 Å), 1 Al at 2.89 Å and 3 Ta at 3.09 Å", "Mn1": "6 Mn (3 at 2.46 and 3 at 2.48 Å), 3 Al at 2.91 Å and 3 Nb at 2.93 Å [icosahedron]", "Mn2": "6 Mn (3 at 2.46 and 3 at 2.50 Å), 3 Ta at 2.92 Å and 3 Nb at 2.93 Å [icosahedron]", "Mn3": "6 Mn at 2.41 to 2.56 Å, 1 Al at 2.84 Å, 2 Ta at 2.86 Å and 3 Nb (2 at 2.86 and 1 at 2.92 Å) [icosahedron]", "Mn4": "6 Mn at 2.40 to 2.57 Å, 3 Nb (2 at 2.86 and 1 at 2.88 Å), 2 Al at 2.89 Å and 1 Ta at 2.92 Å [icosahedron]", "Al": "12 Mn (3 at 2.84, 6 at 2.89 and 3 at 2.91 Å) and 4 Nb (1 at 2.89 and 3 at 3.06 Å)"}, "lowest_mixture_of_other_formulas": [{"formula": "Nb2Mn3Al", "space_group": "P6_3/mmc", "share_of_atoms": 0.5, "formation_energy_eV_per_atom": -0.19, "structure_is_from": "Alexandria"}, {"formula": "Mn", "share_of_atoms": 0.333}, {"formula": "TaMn", "space_group": "Pm-3m", "share_of_atoms": 0.167, "formation_energy_eV_per_atom": -0.131, "structure_is_by_analogy": true}], "energy_above_that_mixture_meV_per_atom": 31}, "notes_on_the_results": {"notes": ["The formation energy is relative to bcc Ta, bcc Nb, antiferromagnetic δ-Mn (lower in r²SCAN than its usual form) and fcc Al.", "In its magnetic order, a distortion strains the crystal by up to 1.3% and shifts atoms by up to 0.09 Å, which is averaged out in the structure that is given."]}, "run_times": {"relaxation_and_ground_state": ["The learned potential PET-OMat, first guess at the structure, which DFT may not use (12 atoms): 7 s on 4 vCPUs (Intel Xeon).", "r²SCAN single point, 2 runs (12 atoms, spin-polarised): 1.7 min (288 k-points, light settings) and 2.8 min (75 k-points) on 4 vCPUs (AMD EPYC).", "r²SCAN single point, 2 runs (12 atoms, spin-polarised, light settings): 98 s (320 k-points) and 3.8 min (8×8×8 k-mesh) on 16 vCPUs (AMD EPYC).", "r²SCAN relaxation, 8 runs (spin-polarised): from 30 s (12 atoms, 288 k-points, 7 steps) to 2.1 min (24 atoms, 128 k-points, 7 steps) on 16 vCPUs (AMD EPYC), summing to 11 min.", "r²SCAN single point, 21 runs (12 atoms, light settings): from 14 s (320 k-points) to 48 s (320 k-points, spin-polarised) on 4 vCPUs (AMD EPYC), summing to 12 min.", "r²SCAN single point, 52 runs (spin-polarised): from 12 s (12 atoms, 384 k-points, light settings) to 2.3 min (24 atoms, 400 k-points) on 16 vCPUs (AMD EPYC), summing to 30 min.", "r²SCAN single point, with its SCF unconverged (12 atoms, 320 k-points, spin-polarised, light settings): 4.1 min on 4 vCPUs (AMD EPYC).", "r²SCAN single point with band energies (24 atoms, 400 k-points, bands at 195 k-points, spin-polarised): 3.0 min on 16 vCPUs (AMD EPYC).", "r²SCAN single point with density of states (24 atoms, 54 k-points, 432-point k-mesh for the density of states, spin-polarised): 64 s on 16 vCPUs (AMD EPYC).", "r²SCAN+SOC single point with density of states (24 atoms, 54 k-points, 432-point k-mesh for the density of states): 2.8 min on 16 vCPUs (AMD EPYC).", "Together these used 16 vCPU-hours."]}}